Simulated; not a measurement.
{"formula": "Y3MgAlS7", "space_group": "P6_3", "property": "second-order optical susceptibility", "method": {"name": "r²SCAN perturbation theory to third order, for the electrons at low frequency with the ions held", "program": "The DFT code, with our own scripts for the figures over directions", "known_error": "In our tests on 17 crystals with gaps over 1.5 eV in r²SCAN, a main entry was typically 15% from the one measured with infrared light and at worst 3 times it, in NaNO₂, and small entries were far rougher."}, "notes": ["The response has local fields but no excitons, and keeps r²SCAN's own gap, which is about 3.0 eV on its k-mesh, though a mesh can miss the band edges.", "d is half of χ⁽²⁾, in Voigt's notation with x along a and z along c. Symmetry, and Kleinman's at low frequency, gives the entries that aren't listed, and all change sign in the inverted crystal.", "A powder's d is Kurtz and Perry's root mean square over orientations, which ignores phase matching. The largest d is a size, without its sign.", "The remaining notes are on the crystal's structure and ground state.", "The gap in r²SCAN is typically 20 to 30% too narrow, by our tests."], "values": {"powder_d_pm_per_V": 4.24, "largest_d_with_pump_and_harmonic_polarised_alike_pm_per_V": 10.2, "light_polarised_for_that_d": "along c", "d_pm_per_V": {"d33": -10.2, "d31": 0.42}, "refractive_indices_for_light_polarised": {"across c": 2.463, "along c": 2.46}, "miller_ratio_pm_per_V": 0.033}, "structure": {"cell": {"a": 9.7, "c": 6.163}, "sites": [["Y", "6c", 0.1521, 0.3811, 0], ["Mg", "2a", 0, 0, 0.3305], ["Al", "2b", "1/3", "2/3", 0.4237], ["S", "2b", "1/3", "2/3", 0.7867], ["S", "6c", 0.0937, 0.5734, 0.2677], ["S", "6c", 0.1054, 0.2428, 0.5907]], "relaxed_in": "r²SCAN", "starting_structure": "a guess, made by putting other elements into another crystal's structure, and relaxing or resizing it with learned potentials"}, "ground_state": {"method": "r²SCAN", "program": "dft", "energy_above_hull_meV_per_atom": 18, "magnetic_order": "none"}, "notes_on_the_results": {"notes": ["Miller's ratio is the powder's d over the cube of the mean linear susceptibility. The run bounds its own numerical error at 0.02 pm/V in an entry of d."]}, "run_times": {"this_property": ["r²SCAN DFPT Raman tensors and χ⁽²⁾ with their ground state (24 atoms, 12 k-points, 36-point k-mesh for the density and further k-points of its own for the field's response): 1.7 min on 16 vCPUs (Intel Xeon)."]}}